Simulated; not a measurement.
{"formula": "Na3WF8", "space_group": "C2/c", "property": "orbital make-up of the electronic states", "method": {"name": "r²SCAN+U (U = 3 eV on W), with Löwdin's projections of the states", "program": "our DFT code", "known_error": "In our tests on eleven compounds of Cr to Ni, VASP's U, which acts on other orbitals than our DFT code's, gave the d states 1 to 9 points more of the valence edge, in one made the lowest empty state another band's, and moved the d states' centre up by up to 0.4 eV and the anion's p down by up to 0.6 in the five where those were compared, while another choice of orbitals often changes a share by 10 to 60% of itself."}, "notes": ["Our DFT code projects the states on free atoms' orbitals, made orthogonal by Löwdin's method, and our own script averages over energy, so counts and shares are approximate.", "A shell's centre is the mean energy of the middle 80% of its filled states, over all its element's atoms, and its marks are the means around their 10% and 90% points. Its count includes its share of the bonds, so a formally empty shell has one too.", "What a shell has below the lowest energy that is counted, as in the 2s bands of N, O and F, is left out, so its count can be short.", "Energies are from the valence-band top, and states are counted down to −12 eV. A shell may have gaps between its marks, so its centre is a mean and needn't be a level. Weight in a distant band can pull a mark far out, and the centre too.", "The U lowers the filled states of the shell that it acts on and raises the empty ones, so these figures depend on its size.", "The shares of the highest filled and the lowest empty state are means over any states that are degenerate with them. Those within 0.3 eV can differ, since a flatter band nearby can outweigh that state.", "The rest of the states lies in shells that aren't named, such as most elements' outer s, or in no orbital, as between the atoms. Most metals' empty p shells aren't projected on, so their neighbours' counts and shares take in part of that weight.", "These states are calculated without spin–orbit coupling, which would split W 5d.", "The remaining notes are on the crystal's structure and ground state.", "The gap in r²SCAN+U may be too narrow, but a U on Mo or W can also open a gap in a crystal that is really a metal.", "The magnetic orders were compared without spin–orbit coupling, which is strong on W, and can change which is lowest.", "r²SCAN+U can choose the wrong magnetic order, or give one to a crystal that really has none.", "A U can give moments to a compound with one d electron that really has none, as it does the metal SrVO₃, and VO₂, whose ions really pair."], "caution": "The crystal's structure or ground state is in some doubt; see the notes after the results.", "values": {"filled_shells": {"W 5d": {"electrons_per_atom": 2.9, "centre_eV": -5.31, "lower_mark_eV": -6.6, "upper_mark_eV": -0.1}, "F 2p": {"electrons_per_atom": 5.6, "centre_eV": -4.27, "lower_mark_eV": -6.4, "upper_mark_eV": -2.8}}, "shares_within_0.3_eV_of_the_valence_band_top_percent": {"W 5d": 61, "F 2p": 36, "the rest": 4}, "shares_within_0.3_eV_of_the_conduction_band_bottom_percent": {"W 5d": 75, "F 2p": 20, "the rest": 5}, "shares_of_the_highest_filled_state_percent": {"W 5d": 60, "F 2p": 37, "the rest": 2}, "shares_of_the_lowest_empty_state_percent": {"W 5d": 69, "F 2p": 24, "the rest": 8}, "other_spins_edge_below_the_valence_band_top_eV": 2.48, "other_spins_edge_above_the_conduction_band_bottom_eV": 0.07, "top_and_bottom_have_opposite_spins": false}, "structure": {"cell": {"a": 11.446, "b": 5.3, "c": 11.13, "beta": 120.48}, "sites": [["Na", "4c", 0.25, 0.25, 0], ["Na", "8f", 0.1341, 0.243, 0.6004], ["W", "4e", 0, 0.3166, 0.25], ["F", "8f", 0.0591, 0.4696, 0.9202], ["F", "8f", 0.0641, 0.1323, 0.1397], ["F", "8f", 0.1568, 0.112, 0.3905], ["F", "8f", 0.1662, 0.4889, 0.7846]], "relaxed_in": "r²SCAN+U (U = 3 eV on W)", "starting_structure": "a guess, made by putting other elements into another crystal's structure, and relaxing or resizing it with learned potentials"}, "ground_state": {"method": "r²SCAN+U", "program": "our DFT code", "energy_above_hull_meV_per_atom": 0, "magnetic_order": "ferromagnetic", "kind_of_order_is_decided_in_this_method": false}, "notes_on_the_results": {"notes": ["The remaining notes are on the crystal's structure and ground state.", "The magnetic order is undecided, since the lowest states are too close to rank with confidence.", "The gap depends on the order: in r²SCAN+U and on the same k-points, another state, with opposed spins and no net moment, has a gap that is 0.09 eV wider.", "The electrons with a U may settle in several states, and this is the lowest that a search found in this cell."]}, "run_times": {"this_property": ["Our DFT code, r²SCAN+U single point with density of states (24 atoms, 6×6×6 k-mesh, 12×12×12 k-mesh for the density of states, spin-polarised): 5.4 min on 16 vCPUs (Intel Xeon)."]}}